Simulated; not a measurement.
{"formula": "CsUSe2F", "space_group": "P2_1/m", "property": "orbital make-up of the electronic states", "method": {"name": "r²SCAN+rVV10, with Löwdin's projections of the states", "program": "our DFT code", "known_error": "In our tests on 61 crystals, our DFT code and VASP agreed within 0.05 eV on a centre and 1 point on a share nine times in ten, but another choice of orbitals often changes a share by 10 to 60% of itself, and typically moves a centre by 0.1 eV, or by 0.3 for an early metal's d and 0.7 for a metal's p."}, "notes": ["Our DFT code projects the states on free atoms' orbitals, made orthogonal by Löwdin's method, and our own script averages over energy, so counts and shares are approximate.", "A shell's centre is the mean energy of the middle 80% of its filled states, over all its element's atoms, and its marks are the means around their 10% and 90% points. Its count includes its share of the bonds, so a formally empty shell has one too.", "What a shell has below the lowest energy that is counted, as in the 2s bands of N, O and F, is left out, so its count can be short.", "Energies are from the valence-band top, and states are counted down to −12 eV, or −17 for Cs 5p. A shell may have gaps between its marks, so its centre is a mean and needn't be a level. Weight in a distant band can pull a mark far out, and the centre too.", "In reality the 5f states of U are much changed by spin–orbit coupling and by correlation, which are left out, so their figures are only a rough guide.", "The shares of the highest filled and the lowest empty state are means over any states that are degenerate with them. Those within 0.3 eV can differ, since a flatter band nearby can outweigh that state.", "The rest of the states lies in shells that aren't named, such as most elements' outer s, or in no orbital, as between the atoms. Most metals' empty p shells aren't projected on, so their neighbours' counts and shares take in part of that weight.", "The empty d shell of Cs isn't projected on, so the other atoms' shares take in part of that weight.", "The d shell of U is wide enough to take in part of the neighbours' states, so its weight in the filled states can be too high.", "These states are calculated without spin–orbit coupling, which would split Cs 5p and Se 4p.", "The remaining notes are on the crystal's structure and ground state.", "A partly filled 5f shell has several states in r²SCAN, and a calculation can end in one that is up to 0.1 eV per atom above the lowest, with another gap and another ranking of the magnetic orders.", "The ground state's moments on uranium are the spins alone, without the orbital moments that spin–orbit coupling brings. The real moments on uranium, and their order, may be quite different, or they may vanish.", "r²SCAN puts the filled 5f levels of uranium too high and the empty ones too low, so the real gap may be much wider than r²SCAN's.", "With spin–orbit coupling a gap in r²SCAN+rVV10 is usually too narrow, so it needn't be nearer the real one than the gap without.", "r²SCAN+rVV10 can choose the wrong magnetic order, or give one to a crystal that really has none."], "structure": {"cell": {"a": 8.067, "b": 4.273, "c": 9.586, "beta": 105.67}, "sites": [["Cs", "2e", 0.2034, 0.25, 0.3195], ["U", "2e", 0.3188, 0.25, 0.834], ["Se", "2e", 0.6758, 0.25, 0.3553], ["Se", "2e", 0.6851, 0.25, 0.9602], ["F", "2e", 0.0481, 0.25, 0.7754]], "relaxed_in": "r²SCAN+rVV10", "starting_structure": "a calculated one from the Alexandria database"}, "values": {"filled_shells": {"Cs 5p": {"electrons_per_atom": 6.0, "centre_eV": -8.55, "lower_mark_eV": -8.8, "upper_mark_eV": -7.8}, "U 6d": {"electrons_per_atom": 1.8, "centre_eV": -3.24, "lower_mark_eV": -6.1, "upper_mark_eV": -1.9}, "U 5f": {"electrons_per_atom": 2.8, "centre_eV": -0.94, "lower_mark_eV": -3.1, "upper_mark_eV": -0.2}, "Se 4p": {"electrons_per_atom": 4.6, "centre_eV": -2.34, "lower_mark_eV": -3.5, "upper_mark_eV": -1.6}, "F 2p": {"electrons_per_atom": 5.4, "centre_eV": -6.1, "lower_mark_eV": -6.8, "upper_mark_eV": -5.9}}, "shares_within_0.3_eV_of_the_valence_band_top_percent": {"U 5f": 81, "Se 4p": 13, "U 6d": 4, "the rest": 2}, "shares_within_0.3_eV_of_the_conduction_band_bottom_percent": {"U 5f": 85, "Se 4p": 6, "U 6d": 5, "F 2p": 1, "the rest": 3}, "shares_of_the_highest_filled_state_percent": {"U 5f": 78, "Se 4p": 18, "U 6d": 2, "the rest": 1}, "shares_of_the_lowest_empty_state_percent": {"U 5f": 85, "U 6d": 5, "Se 4p": 5, "F 2p": 1, "the rest": 2}}, "ground_state": {"method": "r²SCAN+rVV10", "program": "our DFT code", "energy_above_hull_meV_per_atom": 0, "magnetic_order": "antiferromagnetic"}, "notes_on_the_results": {"notes": ["The highest energy at which Cs 5p holds most of the states is −8.30 eV, and the next band begins 1.85 eV above that."]}, "run_times": {"this_property": ["Our DFT code, r²SCAN+rVV10 single point with density of states (10 atoms, 112 k-points, 546-point k-mesh for the density of states, spin-polarised): 3.0 min on 16 vCPUs (AMD EPYC)."]}}